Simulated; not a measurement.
{"material": "amorphous Zr₅₆P₂₅Ir₁₄Si₅", "nominal_atomic_percent": {"Ir": 14.0, "P": 25.0, "Si": 5.0, "Zr": 56.0}, "how_its_cells_were_made": "The learned potential PET-MAD-S 1.6 cooled 6 melts of about 100 atoms (starting temperature 2600 to 2800 K) at 28 to 31 K/ps, with its pressure corrected to DFT's, to 45% of their starting temperature, and then to 300 K in a few ps. VASP, in r²SCAN at one k-point, without spin, then relaxed each glass's atoms and volume at 0 K. So fast a quench leaves more disorder than a real glass has, and the composition may really crystallise or unmix.", "cell": "Number 6 of 6. One cell's values scatter about the glass's.", "atoms_in_the_cell": {"Ir": 14, "P": 26, "Si": 5, "Zr": 57}, "structure": {"method": "A learned potential's quench, relaxed in r²SCAN by VASP.", "cubic_cell_side_angstrom": 12.425, "positions_angstrom": {"Ir": [[7.4, 4.61, 12.38], [11.11, 2.36, 8.16], [4.15, 8.24, 6.64], [4.47, 0.16, 10.7], [12.31, 7.55, 9.8], [4.94, 1.74, 2.29], [1.69, 9.34, 1.17], [11.48, 5.77, 2.3], [12.11, 3.89, 5.74], [0.98, 2.76, 1.49], [6.98, 7.08, 1.23], [1.39, 9.81, 9.37], [12.42, 7.28, 0.13], [3.49, 5.88, 2.21]], "P": [[9.14, 1.53, 2.97], [5.49, 7.09, 3.3], [7.47, 6.71, 8.1], [4.84, 7.9, 10.83], [4.18, 2.99, 4.27], [9.6, 4.14, 8.26], [6.84, 0.23, 11.31], [11.59, 7.42, 7.42], [5.77, 12.26, 3.54], [7.46, 1.38, 6.86], [4.45, 3.94, 7.48], [10.26, 11.22, 1.02], [6.27, 4.14, 10.2], [0.17, 0.18, 3.85], [5.92, 9.9, 6.9], [1.11, 2.17, 8.49], [8.97, 8.86, 10.82], [8.6, 9.59, 3.76], [3.24, 10.05, 2.85], [10.54, 4.9, 4.24], [2.49, 5.45, 9.88], [11.53, 11.07, 6.49], [10.18, 1.41, 10.17], [0.45, 0.36, 11.7], [2.62, 0.31, 5.92], [1.66, 5.46, 5.95]], "Si": [[7.55, 4.87, 4.7], [1.14, 7.1, 2.32], [11.36, 3.99, 0.69], [3.57, 3.57, 1.4], [11.74, 5.5, 11.0]], "Zr": [[9.51, 12.28, 7.58], [6.36, 10.0, 11.44], [3.55, 3.03, 9.67], [0.47, 11.75, 1.55], [7.36, 11.43, 5.42], [4.16, 9.62, 8.91], [4.89, 6.22, 8.67], [10.6, 1.37, 0.46], [7.03, 4.18, 7.28], [1.64, 4.52, 3.49], [4.17, 10.84, 5.26], [2.73, 1.53, 12.34], [9.53, 6.0, 6.39], [9.73, 6.61, 0.21], [4.52, 5.36, 11.79], [4.29, 8.24, 1.02], [2.34, 2.97, 6.29], [9.82, 6.68, 9.32], [4.94, 1.56, 6.49], [4.58, 5.3, 5.29], [1.96, 7.27, 7.77], [7.74, 2.02, 9.47], [2.41, 11.01, 11.41], [9.55, 2.78, 5.77], [4.4, 11.7, 1.24], [9.1, 11.51, 10.73], [2.97, 7.85, 4.29], [10.86, 9.66, 8.77], [6.08, 9.62, 2.96], [9.58, 3.93, 10.96], [8.47, 9.3, 1.0], [12.23, 12.25, 9.29], [12.24, 6.96, 4.91], [10.24, 11.79, 3.8], [6.85, 2.25, 4.24], [1.58, 5.08, 0.19], [7.58, 0.01, 1.52], [7.89, 9.31, 8.41], [11.58, 2.47, 3.35], [11.78, 9.72, 11.69], [8.96, 3.94, 2.1], [6.24, 11.95, 8.63], [8.81, 7.01, 3.32], [0.09, 0.98, 6.25], [6.71, 7.58, 5.74], [11.21, 8.87, 2.39], [0.04, 4.85, 8.3], [7.17, 6.82, 10.84], [1.54, 10.22, 6.88], [5.97, 4.68, 2.33], [0.7, 10.08, 4.19], [2.24, 7.84, 11.1], [0.16, 2.81, 10.84], [2.44, 1.2, 3.37], [10.1, 9.08, 5.82], [5.79, 2.42, 12.3], [2.9, 0.17, 8.5]]}}, "density": {"method": "The volume that VASP's r²SCAN gave after the learned potential's quench.", "known_error": "Against 31 measured amorphous metals it was 3% high on average, and its root-mean-square error in a change was 9%.", "g_per_cm3": 7.65}, "resistivity": {"method": "Calculated by the Kubo–Greenwood formula, in r²SCAN without spin, by our plane-wave PAW DFT code, at 500 eV on a shifted 3×3×3 mesh. The formula's delta function is broadened to a half-width of 0.1 eV at 1/e of its height. The conductivity is averaged over the axes. The structure is VASP's relaxed one, with no thermal motion, so the temperature enters only by the Fermi function. Spin–orbit coupling, localisation beyond the cell, and a real sample's impurities, voids and surfaces are left out.", "known_error": "It narrowly missed our bar on 93 measured amorphous metals with under 40% of Mn, Fe and Co. It was about 10% low on average, and the root-mean-square error of the logarithm was 26% (32% among films), against 53% for one constant. By a split made afterwards, the 71 that are based on transition metals give 21% against 28%, with 83% of clearly different pairs in the right order, where our bar is 85%. All ten that measure over 300 µΩ cm came out at 0.4 to 0.7 of that. Only one of the 93 held nitrogen, and none was a boride or phosphide of an early transition metal.", "cautions": ["Some of these results are doubtful; see the notes after them."], "at_300_k_microohm_cm": 245.0, "at_other_broadenings_microohm_cm": {"0.05 eV": 262.0, "0.2 eV": 238.0, "0.4 eV": 216.0}, "notes_on_the_results": {"cautions": ["In this cell, the program found no broadening at which the conductivity is level at 300 K.", "The ten checked alloys that were calculated at over 200 µΩ cm came out at 0.5 to 1.4 of their measured values, and mostly too low."]}}, "density_of_states": {"method": "Our sums over the same levels, in r²SCAN without spin, by our plane-wave PAW DFT code, each broadened by exp(−x²/s²) with s = 0.15 eV, and counting both spins.", "known_error": "It wasn't checked against measurements. A measured Sommerfeld coefficient is larger than the bare one, by the electrons' coupling to vibrations and spins.", "at_the_fermi_level_per_ev_and_atom": 0.57}, "run_times": ["r²SCAN ground state and Kubo–Greenwood sums in our DFT code (102 atoms): 257 s on 16 vCPUs (AMD EPYC)."]}